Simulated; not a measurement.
{"step": "SiCH2CHCH2* → CH2CHCH2* + Si*", "face": "NiSi(010)", "about": "Part of a network of reactions for the thermal atomic layer deposition of NiSi on itself. The slab was cut from the crystal at rev-vdW-DF2's lattice (a = 5.156, b = 3.364, c = 5.600 Å), and is 6.7 Å thick, with its lowest 40% of atoms held and Ni and Si outermost. In rev-vdW-DF2 its surface energy is 16% above that of the lowest face that was tried, (111), at chemical potentials midway between those of the film's equilibria with its two neighbouring solids. In rev-vdW-DF2's tests of this slab with Cl, CO and an adatom, a finer k-mesh than the energies' moved an energy of adsorption by up to 0.01 eV (0.9%), a wider cell (where the site was the same) by 0.05 eV (3.9%), and more held layers by 0.03 eV (2.3%), where the percentages are of those energies' mean size. Large adsorbates in the wide cell also shift the top atoms sideways, by up to 0.5 Å, which those tests don't cover. ", "method": "Plane-wave PAW DFT in our DFT code. rev-vdW-DF2 made the structures and vibrations, from starts that learned potentials proposed, and r²SCAN+rVV10, optB88-vdW and RPBE are single points on those structures. optB88-vdW is close kin to rev-vdW-DF2, so their agreement shows little, and RPBE has no dispersion, so it binds large fragments too weakly. A star marks what is adsorbed. Each fragment is alone in its cell on a clean face, where a film that grows is crowded and rough. Energies are electronic, with no zero-point energy unless they say so. The slab is Ni40Si40, with its lowest 32 atoms held, in a cell of 1.16 nm² by 25 Å, with a dipole correction. Its k-mesh is 2×2 shifted for structures and 3×3 shifted for energies, which are extrapolated from a Gaussian smearing of 0.2 eV. Each energy had a search for lower electronic states. rev-vdW-DF2's also tested for a magnet, and the other methods have spin only where it found one. Wavenumbers are with the slab held still, so by the reduced mass the stretch of a bond to one of its atoms is too low, by up to about half where that atom is much the lighter. Reactants and products are each at their lowest found, and apart, from runs that aren't among those timed here. Atoms count as bonded within 1.22 times the sum of their covalent radii plus 0.1 Å, and hollows of different stacking aren't told apart.", "search": "The learned potential PET-MAD began 18 scans and 40 guesses with the bonds half made, and refined the lowest, which it also tried at 24 other places. Another learned potential climbed from 32 copies of the lowest tops. DFT tried 3 of the lowest paths, and a lower one may exist. Moves between sites and conformers are taken to be faster than the step. One calculator jumped between all these structures, which is the likely cause of any warning on its trajectory's energy.", "known_errors": ["Against 15 barriers of small molecules on Ru, Rh, Ir and NiAl, derived from measurements (three are those of functionals that match molecular beams, one of them RPBE), the mean absolute error was 0.41 eV (46% of the mean size) in rev-vdW-DF2, 0.50 (55%) in r²SCAN+rVV10, 0.35 (39%) in optB88-vdW and 0.16 (18%) in RPBE. On average rev-vdW-DF2 put the 7 from the gas 0.56 eV (77%) too low, the 5 splittings on the surface 0.29 eV (31%) too low and the 3 recombinations 0.28 eV (22%) too high. In rev-vdW-DF2, 29 differences between them of over 0.2 eV (0.87 on average) were 58% off, and 86% had the right sign. So rev-vdW-DF2 missed our pass mark (0.2 eV and 25%, with differences under 50% off and 85% right in sign). RPBE met it. Trends between faces are barely tested. No measured case had a halogen, a precursor or a large ligand, or was on Mo or a silicide.", "A random 162 steps were searched again on PET-MAD alone, about three times as hard and from another seed. In rev-vdW-DF2 its top was over 0.1 eV lower (about 14% of a typical barrier) in 24, and that much higher in 11. Only 10 of the lower ones were converged saddles that lead to the products, and those were at most 0.5 eV lower.", "As a test of the program alone, VASP made r²SCAN+rVV10 single points on the same structures for 1099 steps of smaller fragments without spin. Its barriers differed from our DFT code's by a mean 0.004 eV (0.6% of their mean size), and by at most 0.03."], "outcome": "The top is a saddle that was converged on DFT's forces, with a negative curvature along its mode. DFT relaxations from its two sides gave the structures before and after it. Those could stop at 0.05 eV/Å, so either may be a shelf and no true minimum.", "top_above_the_reactants_eV": {"rev-vdW-DF2": 0.62, "r²SCAN+rVV10": 0.75, "optB88-vdW": 0.61, "RPBE": 0.41, "range": "0.34 eV, 57% of their mean size (0.14 eV without RPBE)"}, "reaction_energy_eV": {"rev-vdW-DF2": -0.09, "r²SCAN+rVV10": -0.19, "optB88-vdW": -0.03, "RPBE": -0.09, "range": "0.16 eV, of values near zero (0.16 eV without RPBE)", "signs": "too near zero to tell"}, "rates": {"about": "By transition-state theory, at kT/h over the highest in free energy of the top and the two sides, with no tunnelling, diffusion or count of equivalent paths. Where two fragments meet, a constant is per site, and is to be multiplied by both coverages. The adsorbate's atoms vibrate harmonically on a rigid slab, with imaginary modes and those under 50 cm⁻¹ raised to that, which understates the entropy of what is loosely bound.", "°C": [200, 300, 400], "forward": {"rev-vdW-DF2_zero_point_change_to_the_top_eV": -0.01, "rev-vdW-DF2_prefactor_over_the_top_at_300_°C_per_s": "4.8e+13", "log10_rate_constant_per_s": {"rev-vdW-DF2": [7.1, 8.3, 9.2], "r²SCAN+rVV10": [5.7, 7.2, 8.2], "optB88-vdW": [7.3, 8.5, 9.3], "RPBE": [9.4, 10.2, 10.8], "range": [3.7, 3.0, 2.6], "range_without_RPBE": [1.6, 1.3, 1.1]}}, "backward": {"rev-vdW-DF2_zero_point_change_to_the_top_eV": 0.01, "rev-vdW-DF2_prefactor_over_the_top_at_300_°C_per_s": "6.0e+13", "log10_rate_constant_per_s": {"rev-vdW-DF2": [6.0, 7.4, 8.4], "r²SCAN+rVV10": [3.4, 5.3, 6.6], "optB88-vdW": [6.8, 8.1, 9.0], "RPBE": [8.3, 9.3, 10.0], "range": [4.9, 4.0, 3.4], "range_without_RPBE": [3.4, 2.8, 2.4]}}}, "in_rev-vdW-DF2": {"apart": {"SiCH2CHCH2*": "C to 1 Si (×2); Si to 1 Ni and 2 Si", "CH2CHCH2*": "C to 1 Si (×3)", "Si*": "Si to 2 Ni and 3 Si"}, "along_the_path": {"before": {"eV_against_the_top_on_the_structures_mesh": -0.08, "parting_C6–Si9_Å": 2.04, "bonded": "C to 1 Si; Si to 2 Ni and 2 Si"}, "top": {"eV_against_the_top_on_the_structures_mesh": 0.0, "parting_C6–Si9_Å": 2.65, "bonded": "C to 1 Si; Si to 2 Ni and 3 Si"}, "after": {"eV_against_the_top_on_the_structures_mesh": 0.0, "parting_C6–Si9_Å": 3.08, "bonded": "C to 1 Si; Si to 3 Ni and 3 Si"}}, "at_the_top": {"bonds_to_the_slab_Å": {"C1–Si(s)": [1.97], "Si9–Ni(s)": [2.23, 2.68], "Si9–Si(s)": [2.36, 2.47, 2.84]}, "own_bonds_Å": {"C1–H2": 1.1, "C1–H3": 1.1, "C1–C4": 1.47, "C4–H5": 1.1, "C4–C6": 1.36, "C6–H7": 1.09, "C6–H8": 1.09}, "bader_charge_e": -0.2, "bader_charges_e": {"C1": -0.58, "H2": 0.02, "H3": 0.04, "C4": -0.02, "H5": 0.04, "C6": -0.12, "H7": 0.04, "H8": 0.04, "Si9": 0.35}, "work_function_eV": {"clean": 5.01, "with_it": 4.4}, "d_band_centre_of_the_bonded_atoms_when_clean_eV": -1.77, "largest_move_of_a_slab_atom_Å": 0.19, "wavenumbers_cm-1": "24i 75 128 145 189 224 260 301 385 486 689 722 876 927 966 1010 1049 1177 1275 1364 1411 1561 2923 2982 3037 3042 3131", "structure_Å": "C1 0.00 0.00 1.97; H2 -1.08 0.20 1.96; H3 0.17 -1.06 2.20; C4 0.74 0.90 2.87; H5 1.80 0.66 3.03; C6 0.25 2.06 3.38; H7 0.87 2.69 4.02; H8 -0.81 2.30 3.31; Si9 0.64 3.13 0.99; Si(s) 0.74 0.20 0.16; Si(s) 1.53 3.53 -1.68; Si(s) 0.60 5.43 0.07; Si(s) -1.52 2.84 0.09; Ni(s) 2.19 1.94 -0.09; Ni(s) 2.75 4.43 -0.03"}}, "run_times": ["a search for a fragment's poses with the learned potential PET-MAD (89 atoms): 701 s on 16 vCPUs (AMD EPYC).", "a search for a step's saddles with the learned potential PET-MAD (89 atoms): 872 s on 16 vCPUs (Intel Xeon).", "rev-vdW-DF2 search for a saddle and its ends in our DFT code, with the learned potential PET-MAD choosing the steps, 2 runs (89 atoms): 235 to 961 s each on 16 vCPUs (AMD EPYC).", "rev-vdW-DF2 relaxation of a slab in our DFT code (80 atoms): 40 s on 16 vCPUs (Intel Xeon).", "rev-vdW-DF2 single point on a slab in our DFT code, with a search for lower electronic states, 3 runs (80 to 89 atoms): 38 to 638 s each on 16 vCPUs (Intel Xeon).", "r²SCAN+rVV10 single point on a slab in our DFT code, with a search for lower electronic states, 2 runs (80 to 89 atoms): 205 to 477 s each on 16 vCPUs (AMD EPYC, Intel Xeon).", "optB88-vdW single point on a slab in our DFT code, with a search for lower electronic states, 2 runs (80 to 89 atoms): 35 to 162 s each on 16 vCPUs (AMD EPYC, Intel Xeon).", "RPBE single point on a slab in our DFT code, with a search for lower electronic states, 2 runs (80 to 89 atoms): 28 to 41 s each on 16 vCPUs (AMD EPYC).", "searches for saddles and their ends with a learned potential, and not DFT (89 atoms): 26 s on one shared H100.", "rev-vdW-DF2 force constants of an adsorbate by finite differences in our DFT code, 2 runs (89 atoms): 458 to 547 s each on 16 vCPUs (AMD EPYC, Intel Xeon)."]}